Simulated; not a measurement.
{"formula": "Ge2OF5", "space_group": "C2/m", "property": "Seebeck coefficient against doping and temperature", "of": {"carriers": "holes"}, "method": {"name": "Boltzmann equation at a constant relaxation time, on HSE06's bands with spin–orbit coupling, as our own script fitted them to its levels and r²SCAN's", "program": "The DFT code and BoltzTraP2 26.3.1", "known_error": "In our only tests with gaps over 1 eV in r²SCAN, on three oxides and TiCoSb, whose gaps reach 2.2 eV, it fell short of all 14 measured coefficients, typically by a third."}, "notes": ["BoltzTraP2 interpolated the bands from 301 k-points that symmetry leaves distinct, and misses further points near the edges by about 1 meV.", "Each mass is that of one parabolic band with as many holes and the same conductivity or Seebeck coefficient.", "While one sign of carrier conducts, the coefficient depends on how the relaxation time changes with energy, and not on its length. The second set of values has scattering in proportion to the density of states, which in doped crystals missed measurements by more, nearly always falling short, and sometimes had the wrong sign.", "Doping only moves the Fermi level in the static crystal's bands, which is crude at 10²¹ per cm³. Phonon drag and polarons are left out, and whether the crystal can be so doped or so heated isn't calculated.", "The remaining notes are on the crystal's structure and ground state.", "The gap of a halide in r²SCAN is typically 25 to 35% too narrow, by our tests."], "caution": "Some of these results are doubtful; see the notes after them.", "values": {"net_doping_per_cm3": [1e+18, 1e+19, 1e+20, 1e+21], "seebeck_coefficient_microvolt_per_K": {"300 K": [715, 517, 320, 129], "600 K": [767, 568, 370, 169], "900 K": [789, 591, 392, 191]}, "seebeck_coefficient_with_scattering_by_density_of_states_microvolt_per_K": {"300 K": [678, 480, 288, 131], "600 K": [770, 572, 375, 183], "900 K": [809, 611, 413, 216]}, "seebeck_coefficient_by_axis_microvolt_per_K": {"best conducting": {"300 K": [722, 524, 326, 134], "600 K": [770, 571, 373, 171], "900 K": [789, 591, 392, 189]}, "second": {"300 K": [672, 474, 276, 88], "600 K": [742, 544, 347, 164], "900 K": [800, 602, 405, 216]}, "third": {"300 K": [690, 492, 296, 106], "600 K": [749, 550, 351, 141], "900 K": [774, 576, 377, 176]}}, "conductivity_over_relaxation_time_1e18_per_ohm_m_s": {"300 K": [0.012, 0.12, 1.2, 11], "600 K": [0.01, 0.1, 1.0, 9.6], "900 K": [0.0091, 0.091, 0.91, 8.6]}, "conductivity_over_relaxation_time_by_axis_1e18_per_ohm_m_s": {"best conducting": {"300 K": [0.03, 0.3, 3.0, 29], "600 K": [0.027, 0.27, 2.7, 26], "900 K": [0.024, 0.24, 2.4, 23]}, "second": {"300 K": [0.0039, 0.039, 0.37, 2.7], "600 K": [0.0024, 0.024, 0.24, 2.1], "900 K": [0.0021, 0.021, 0.21, 2.0]}, "third": {"300 K": [0.0018, 0.018, 0.18, 1.4], "600 K": [0.0014, 0.013, 0.13, 1.1], "900 K": [0.0011, 0.011, 0.11, 0.94]}}, "fermi_level_below_the_valence_band_top_eV": {"300 K": [-0.15, -0.09, -0.03, 0.05], "600 K": [-0.36, -0.24, -0.12, 0.02], "900 K": [-0.57, -0.39, -0.21, -0.01]}, "conductivity_mass_in_electron_masses": {"300 K": [2.4, 2.4, 2.4, 2.6], "600 K": [2.7, 2.7, 2.8, 2.9], "900 K": [3.1, 3.1, 3.1, 3.3]}, "seebeck_mass_in_electron_masses": {"300 K": [5.6, 5.6, 5.5, 4.9], "600 K": [4.1, 4.1, 4.1, 3.6], "900 K": [3.3, 3.3, 3.3, 3.0]}, "highest_power_factor_over_relaxation_time_1e10_W_per_m_K2_s": {"300 K": 20, "600 K": 28, "900 K": 31}, "doping_at_that_power_factor_per_cm3": {"300 K": 6e+20, "600 K": 8e+20, "900 K": 1e+21}, "seebeck_coefficient_at_that_power_factor_microvolt_per_K": {"300 K": 173, "600 K": 186, "900 K": 191}, "gap_of_these_bands_eV": 5.18}, "structure": {"cell": {"a": 8.509, "b": 6.208, "c": 7.698, "beta": 116.32}, "sites": [["Ge", "2a", 0, 0, 0], ["Ge", "2c", 0, 0, 0.5], ["Ge", "4i", 0.4726, 0, 0.1728], ["O", "4g", 0, 0.3064, 0], ["F", "4i", 0.1076, 0, 0.2548], ["F", "4i", 0.2173, 0, 0.9933], ["F", "4i", 0.3032, 0, 0.6531], ["F", "8j", 0.0838, 0.2977, 0.7024]], "relaxed_in": "r²SCAN", "starting_structure": "a guess, made by putting other elements into another crystal's structure, and relaxing or resizing it with learned potentials"}, "ground_state": {"method": "r²SCAN", "program": "dft", "energy_above_hull_meV_per_atom": 0, "magnetic_order": "none"}, "notes_on_the_results": {"notes": ["The bands are r²SCAN's, corrected by a fit to HSE06's own levels at 54 k-points. Near the edges the fit misses a point that is left out of it by about 7 meV, on average.", "The bands have a gap of 5.18 eV, against a gap of 4.24 eV in r²SCAN with spin–orbit coupling.", "Within 0.3 eV of their top, the valence bands have maxima at a point near k = (0.01, 0.56, 0.48) (2 valleys). Here k is in the reciprocal axes of the conventional cell. Valleys with a barrier of under 15 meV between them count as one.", "The values without an axis are for grains of all orientations side by side. In so low a symmetry the axes are the conductivity's principal ones, which are found anew at each doping and temperature. It can conduct under 5% as well along the third as it does at best, so the coefficient there is of little use.", "The highest power factor is sought among the dopings of 10¹⁷ to 10²¹ per cm³ that give the coefficient the carriers' own sign, and leave the Fermi level within 0.5 eV of the gap. At 900 K it is still rising at one of those limits."]}, "run_times": {"this_property": ["r²SCAN+SOC single point with band energies, 7 runs (16 atoms, 63 k-points): from 18 s (bands at 14 k-points) to 35 s (bands at 81 k-points) on 16 vCPUs (Intel Xeon), summing to 3.0 min.", "Gaussian-process model of a hybrid's correction to the bands, 4 runs: 1 to 2 s each on 4 vCPUs (AMD EPYC), summing to 5 s.", "HSE06+SOC single point with band energies, 4 runs (16 atoms, 30 k-points, light settings): from 2.2 min to 4.2 min (both of those: bands at 12 k-points) on 16 vCPUs (Intel Xeon), summing to 11 min.", "BoltzTraP2, band interpolation and Boltzmann transport (16 atoms, 3 bands, 301 irreducible k-points): 5 s on 4 vCPUs (AMD EPYC).", "BoltzTraP2, band interpolation and search for valleys (16 atoms, 3 bands, 301 irreducible k-points): 4 s on 4 vCPUs (AMD EPYC).", "Together these used 3.7 vCPU-hours."]}}